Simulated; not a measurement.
{"formula": "BaMnFeF7", "space_group": "P2_1/c", "property": "band gap", "method": {"name": "HSE06, without phonons or spin–orbit coupling", "program": "dft", "known_error": "In our tests on 44 magnetic insulators of 3d metals, HSE06 missed the measured gap, mostly an edge of absorption, by 0.7 eV on average, and was usually too wide."}, "notes": ["The least direct gap is taken within one spin.", "Excitations within a partly filled d shell can absorb light far below this gap.", "Coordinates of k are in the reciprocal axes of the conventional cell.", "The remaining notes are on the crystal's structure and ground state.", "r²SCAN+U can choose the wrong magnetic order, or give one to a crystal that really has none."], "values": {"band_gap_eV": 2.86, "gap_type": "indirect, but nearly direct", "valence_top_at": "zone-boundary point k = (0.5, 0, 0)", "conduction_bottom_at": "zone-boundary point k = (0, 0.5, 0)", "least_direct_gap_eV": 2.87, "least_direct_gap_at": "Γ", "sizes_of_the_largest_moments_within_atomic_spheres_μB": {"Mn": 4.22, "Fe": 4.08, "F": 0.1}}, "structure": {"cell": {"a": 5.513, "b": 10.99, "c": 9.16, "beta": 94.55}, "sites": [["Ba", "4e", 0.2277, 0.1678, 0.0411], ["Mn", "4e", 0.188, 0.5642, 0.1197], ["Fe", "4e", 0.3058, 0.6214, 0.7349], ["F", "4e", 0.013, 0.5185, 0.7176], ["F", "4e", 0.0988, 0.735, 0.2129], ["F", "4e", 0.1423, 0.1, 0.5076], ["F", "4e", 0.2871, 0.5961, 0.5235], ["F", "4e", 0.3433, 0.6471, 0.9429], ["F", "4e", 0.4056, 0.2151, 0.7841], ["F", "4e", 0.4922, 0.0296, 0.2531]], "relaxed_in": "r²SCAN+U (U = 1.7 eV on Mn and 2.5 eV on Fe)", "starting_structure": "a measured one from the Crystallography Open Database"}, "ground_state": {"method": "r²SCAN+U", "program": "dft", "energy_above_hull_meV_per_atom": 0, "band_gap_eV": 1.8, "magnetic_order": "ferrimagnetic"}, "notes_on_the_results": {"notes": ["Both edges belong to the spin of the positive moments."]}, "run_times": {"this_property": ["HSE06 single point with band energies (40 atoms, 16 k-points, bands at 8 k-points, spin-polarised): 2.1 min on 32 vCPUs (AMD EPYC)."]}}